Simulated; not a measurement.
{"reaction": "SeEt2 + HF → SeEtF + C2H6", "what": "Exchange of Et in diethylselenium with HF, in the gas", "ligands": {"Et": "ethyl"}, "about": "Each species is calculated as one uncharged molecule in vacuum, in its lowest form found, whatever its form in a real solid, liquid or vapour. Molecules are chosen to fill series, and some have never been made.", "series": ["Exchange of Et in MEt2 with HF, in the gas", "Exchange of Et in SeEt2 with a co-reactant, in the gas"], "method": {"program": "The DFT code, in Gaussian basis sets, with all electrons and scalar relativity (X2C).", "structures": "Shapes, conformers and spins were searched with the learned potential OrbMol-v2. The lowest few of each spin were then relaxed in PBE0-D3(BJ), which also gave the harmonic vibrations. That used x2c-TZVPPall on C and H, and the energies' basis on other atoms.", "energies": "Single points on those structures, each with a search for lower electronic states, in x2c-TZVPPall (quadruple zeta from K on) with added diffuse functions, and with no counterpoise correction. Open shells are unrestricted, and so is a singlet where that lowers it. Each species has the spin that is lowest in ωB97M-V, which is the main method. ωB97M(2) is a double hybrid.", "CCSD(T)": "On restricted Hartree–Fock orbitals, in x2c-TZVPPall, plus MP2's change on going to x2c-QZVPPall with added diffuse functions. Hf to Hg instead have cc-pwCVTZ-PP and cc-pwCVQZ-PP, with core potentials. The valence is correlated, with any shells just under it, and the rest is frozen. It isn't extrapolated to a complete basis.", "thermal_terms": "An ideal gas at 1 bar, of rigid rotors with PBE0-D3(BJ)'s unscaled harmonic vibrations. The entropy of modes under about 100 cm⁻¹ is damped by Grimme's formula. Only one conformer counts, so entropies and free energies of floppy molecules are rough. All the methods share these terms, and the spin–orbit shift.", "charges_and_bond_orders": "Intrinsic charges and spin populations come from the DFT code's own form of intrinsic atomic orbitals, and bond orders are Wiberg–Mayer indices in similar orbitals.", "spin_orbit_coupling": "Only degenerate radicals' first-order lowering is counted, from their PBE0 orbitals, or for a free atom from the DFT code's built-in PBE atom."}, "check_against_measurements": "This reaction counts as unchecked, as the check had too few cases like it. On 30 measured exchange enthalpies (nearly all the mean, per ligand, of replacing all of a centre's halides, methyls or hydrides with HF or water), ωB97M-V is off by a mean of 5 kJ/mol (11%), and passes the marks that were set beforehand.", "check_of_the_search": "Of 139 random reactions that were searched again, with 2.5 times the effort and other random starts, 0 of 263 species and 2 of 32 saddles came out over 4 kJ/mol lower. The largest fall in a barrier was 41 kJ/mol (13%). The reaction enthalpies moved by a mean of 0.1 kJ/mol (0.04%). That leaves out 1 whose repeat hadn't ended.", "products_less_reactants": {"enthalpy_at_298_K_kJ_per_mol": {"ωB97M-V": 53.4, "PBE0-D3(BJ)": 61.8, "r²SCAN-D4": 52.7, "ωB97M(2)": 58.5, "CCSD(T)": 71.6}, "agreement": "The 5 values agree on its sign. They span 19 kJ/mol, or 35% of ωB97M-V's.", "its_parts_kJ_per_mol": {"ωB97M-V electronic energy": 53.4, "spin–orbit shift": 0.0, "PBE0-D3(BJ) zero-point energy": 2.1, "heating to 298 K": -2.2}, "PBE0-D3(BJ)_entropy_at_298_K_J_per_mol_K": 23, "ωB97M-V_Gibbs_energy_at_1_bar_kJ_per_mol": {"298 K": 47, "500 K": 42, "700 K": 38}, "D3(BJ)_dispersion's_part_of_PBE0's_value_kJ_per_mol": 8.7}, "barrier": {"path": "One step, in the reactant's spin, in which one molecule of the co-reactant binds to the centre, and passes a hydrogen to the leaving ligand's donor atom. No other mechanism was searched, and one may be faster. Any complex of the two reactants isn't calculated here. Where a Lewis acid meets a base such as NH3 or H2O, the barrier from their complex can be higher by 100 kJ/mol or more.", "search": "It's the lowest found in 24 tries with the learned potential OrbMol-v2, refined in PBE0-D3(BJ). Only the potential's own saddle, which lies close by, was followed downhill to both sides.", "check_against_measurements": "This kind of step is unchecked, as the check had no such case. A check on 9 measured activation energies (of β-hydride elimination from alkyls of B, Al and Ga, and of the decay of SiH4, Si2H6 and GeH4) missed its marks, as only 5 gave a saddle in PBE0. With ωB97M-V added for such saddles, 9 of the same cases give one, and ωB97M-V is off by a mean of 10 kJ/mol (6.3%), and most on Si2H6, whose saddle lies under its products. Its changes between like molecules are 83% off, and too few are clear for a verdict.", "from_the_separate_reactants_to_the_saddle_without_tunnelling": {"enthalpy_at_298_K_kJ_per_mol": {"ωB97M-V": 295.1, "PBE0-D3(BJ)": 283.7, "r²SCAN-D4": 262.0, "ωB97M(2)": 303.8, "CCSD(T)": 312.1}, "agreement": "The 5 values agree on its sign. They span 50 kJ/mol, or 17% of ωB97M-V's.", "its_parts_kJ_per_mol": {"ωB97M-V electronic energy": 309.0, "spin–orbit shift": 0.0, "PBE0-D3(BJ) zero-point energy": -10.5, "heating to 298 K": -3.5}, "PBE0-D3(BJ)_entropy_at_298_K_J_per_mol_K": -129, "ωB97M-V_Gibbs_energy_at_1_bar_kJ_per_mol": {"298 K": 333, "500 K": 360, "700 K": 387}, "D3(BJ)_dispersion's_part_of_PBE0's_value_kJ_per_mol": -1.1}, "saddle_in_PBE0-D3(BJ)": {"imaginary_wavenumber_cm⁻¹": 1521, "breaking": [{"bond": "F–H", "length_Å": 1.21, "order": 0.3}, {"bond": "Se–C", "length_Å": 2.47, "order": 0.43}], "forming": [{"bond": "C–H", "length_Å": 1.338, "order": 0.43}, {"bond": "Se–F", "length_Å": 2.216, "order": 0.26}], "moving_hydrogen's_intrinsic_charge_e": 0.33, "centre's_intrinsic_charge_e": 0.37, "atoms_Å": "Se 0.000 0.000 0.000; C 0.566 -0.737 -2.791; C 1.128 -0.757 -1.392; H 0.489 0.289 -3.147; H 1.221 -1.288 -3.472; H -0.425 -1.190 -2.829; H 2.115 -0.306 -1.328; H 1.195 -1.780 -0.991; C -2.531 2.141 0.145; C -1.157 2.047 0.755; H -3.220 2.664 0.818; H -2.512 2.686 -0.799; H -2.947 1.150 -0.047; H -0.704 3.026 0.962; H -1.124 1.479 1.681; F 0.461 1.807 -1.197; H -0.273 1.932 -0.243"}}, "rates": {"method": "Transition-state theory for this one path, with no tunnelling or recrossing, for a free precursor molecule in 100 Pa of the co-reactant. It's capped where the step or its reverse would outrun the collisions of hard spheres 5 Å across. Where the two bind by over about 90 kJ/mol, most of the precursor can be held as their complex, and reacts more slowly than this. It's the forward rate alone, in the high-pressure limit, so a small molecule at a reactor's pressure can be far slower, and a surface far faster. The rates aren't checked against measurements, and an error of 10 kJ/mol changes one 8-fold at 300 °C. The methods share their entropies, whose error can be tenfold too, and isn't in the spread.", "200 °C": {"log10_of_the_rate_per_s": {"ωB97M-V": -29.4, "PBE0-D3(BJ)": -28.1, "r²SCAN-D4": -25.8, "ωB97M(2)": -30.4, "CCSD(T)": -31.3}, "spread_across_methods_in_powers_of_ten": 5.5, "in_ωB97M-V": {"set_by": "the saddle", "ΔH_kJ_per_mol": 295, "log10_of_the_prefactor_of_exp(−ΔH/RT)_per_s": 3.2}}, "300 °C": {"log10_of_the_rate_per_s": {"ωB97M-V": -23.7, "PBE0-D3(BJ)": -22.6, "r²SCAN-D4": -20.7, "ωB97M(2)": -24.5, "CCSD(T)": -25.2}, "spread_across_methods_in_powers_of_ten": 4.6, "in_ωB97M-V": {"set_by": "the saddle", "ΔH_kJ_per_mol": 296, "log10_of_the_prefactor_of_exp(−ΔH/RT)_per_s": 3.3}}, "400 °C": {"log10_of_the_rate_per_s": {"ωB97M-V": -19.6, "PBE0-D3(BJ)": -18.7, "r²SCAN-D4": -17.1, "ωB97M(2)": -20.3, "CCSD(T)": -20.9}, "spread_across_methods_in_powers_of_ten": 3.9, "in_ωB97M-V": {"set_by": "the saddle", "ΔH_kJ_per_mol": 296, "log10_of_the_prefactor_of_exp(−ΔH/RT)_per_s": 3.4}}}, "species": [{"species": "SeEt2", "name": "diethylselenium", "formula": "C4H10Se", "spin": "singlet", "starts_relaxed": {"by the learned potential": 32, "by DFT, until clearly higher": 3}, "in_PBE0-D3(BJ)": {"bonds_to_the_centre": [{"ligand": "Et", "count": 2, "distances_Å": {"Se–C": 1.952}, "bond_order": 0.99, "relaxed_force_constant_N_per_m": 246, "ligand's_intrinsic_charge_e": -0.05}], "angles_degrees": {"C–Se–C": [99]}, "centre's_charge_e": {"intrinsic": 0.11, "Bader": 0.14}, "dipole_moment_D": 1.65, "highest_filled_level_eV": -5.96, "orbital_gap_eV": 5.75, "zero_point_energy_kJ_per_mol": 346.8, "entropy_at_298_K_J_per_mol_K": 358, "strongest_harmonic_infrared_bands_[cm⁻¹,km/mol]": [[1253, 25], [3043, 56], [3077, 19], [3112, 49], [3141, 40]], "atoms_Å": "Se 0.000 0.000 0.000; C 0.065 -2.285 1.816; C 0.123 -0.775 1.788; H -0.844 -2.653 1.338; H 0.084 -2.650 2.847; H 0.918 -2.728 1.299; H 1.029 -0.396 2.261; H -0.725 -0.334 2.313; C 2.866 -0.551 -0.117; C 1.557 -0.853 -0.812; H 3.047 0.524 -0.069; H 2.877 -0.938 0.903; H 3.699 -1.016 -0.651; H 1.552 -0.469 -1.833; H 1.367 -1.925 -0.867"}}, {"species": "HF", "name": "hydrogen fluoride", "formula": "HF", "smiles": "F", "spin": "singlet"}, {"species": "SeEtF", "name": "ethylfluoroselenium", "formula": "C2H5FSe", "spin": "singlet", "starts_relaxed": {"by the learned potential": 24, "by DFT, until clearly higher": 2}, "in_PBE0-D3(BJ)": {"bonds_to_the_centre": [{"ligand": "Et", "count": 1, "distances_Å": {"Se–C": 1.931}, "bond_order": 1.0, "relaxed_force_constant_N_per_m": 250, "ligand's_intrinsic_charge_e": -0.03}, {"ligand": "F", "count": 1, "distances_Å": {"Se–F": 1.763}, "bond_order": 0.73, "relaxed_force_constant_N_per_m": 393, "ligand's_intrinsic_charge_e": -0.49}], "angles_degrees": {"C–Se–F": [96]}, "centre's_charge_e": {"intrinsic": 0.52, "Bader": 0.65}, "dipole_moment_D": 2.54, "highest_filled_level_eV": -6.51, "orbital_gap_eV": 4.9, "zero_point_energy_kJ_per_mol": 177.6, "entropy_at_298_K_J_per_mol_K": 326, "strongest_harmonic_infrared_bands_[cm⁻¹,km/mol]": [[661, 66], [1272, 14], [3050, 29], [3125, 13], [3148, 12]], "atoms_Å": "Se 0.000 0.000 0.000; C -0.254 -0.010 2.887; C 0.079 0.885 1.714; H -1.264 -0.408 2.795; H -0.199 0.555 3.821; H 0.438 -0.850 2.950; H -0.570 1.759 1.657; H 1.113 1.246 1.747; F -1.729 -0.346 0.038"}}, {"species": "C2H6", "name": "ethane", "formula": "C2H6", "smiles": "CC", "spin": "singlet"}], "run_times": ["search over shapes, conformers and spins, with the learned potential OrbMol-v2, 4 runs (2 to 15 atoms): 10 to 53 s each on 4 vCPUs (AMD EPYC, Intel Xeon).", "PBE0-D3(BJ) relaxations and vibrations, in the DFT code, 4 runs (2 to 15 atoms): 4 to 179 s each on 4 vCPUs (AMD EPYC).", "single points in four functionals, with PBE0's charges and bond orders, in the DFT code, 4 runs (2 to 15 atoms): 9 to 102 s each on 4 vCPUs (AMD EPYC).", "CCSD(T) in a triple-zeta basis, and MP2 in a quadruple-zeta one, in the DFT code, 2 runs (15 to 17 atoms): 65 to 251 s each on 16 vCPUs (AMD EPYC).", "CCSD(T) in a triple-zeta basis, and MP2 in a quadruple-zeta one, in the DFT code, 2 runs (2 to 8 atoms): 3 to 8 s each on 4 vCPUs (AMD EPYC).", "CCSD(T) in a triple-zeta basis, and MP2 in a quadruple-zeta one, in the DFT code (9 atoms): 38 s on 8 vCPUs (AMD EPYC).", "search for the saddle point, with the learned potential OrbMol-v2 (17 atoms): 169 s on 4 vCPUs (Intel Xeon).", "PBE0-D3(BJ) saddle search and vibrations, in the DFT code (17 atoms): 100 s on 8 vCPUs (AMD EPYC).", "single points in four functionals, with PBE0's charges and bond orders, in the DFT code (17 atoms): 164 s on 8 vCPUs (AMD EPYC)."]}